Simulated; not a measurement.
{"formula": "Sc4Ir2Au", "space_group": "R-3m", "property": "plasma frequency and Fermi velocity", "method": {"name": "r²SCAN", "program": "The DFT code and BoltzTraP2 26.3.1", "known_error": "In our tests on 28 metals, its plasma frequencies missed the measured ones by 13% in the median and were mostly too high, most of all in the magnets Fe and FeSn, at 1.7 and 2.6 times the measured."}, "notes": ["BoltzTraP2 interpolated the bands from 168 irreducible k-points. The sums over the Fermi surface are at 300 K, without spin–orbit coupling. The plasma frequency is Drude's, unscreened. All electrons are taken to have one mean free path λ, which isn't calculated. Correlations that make electrons heavier are left out."], "values": {"plasma_frequency_eV": 3.78, "rms_fermi_velocity_1e5_m_per_s": 4.84, "resistivity_times_mean_free_path_1e-16_ohm_m2": 17.2, "lowest_plasma_frequency_eV": 3.65, "highest_plasma_frequency_eV": 3.85, "resistivity_times_mean_free_path_along_best_axis_1e-16_ohm_m2": 16.7, "resistivity_times_mean_free_path_along_worst_axis_1e-16_ohm_m2": 18.3}, "structure": {"cell": {"a": 4.586, "c": 22.172}, "sites": [["Sc", "6c", 0, 0, 0.1299], ["Sc", "6c", 0, 0, 0.3815], ["Ir", "6c", 0, 0, 0.2515], ["Au", "3a", 0, 0, 0]], "relaxed_in": "r²SCAN", "starting_structure": "a calculated one from the Alexandria database"}, "ground_state": {"method": "r²SCAN", "program": "dft", "energy_above_hull_meV_per_atom": 21, "magnetic_order": "none"}, "notes_on_the_results": {"notes": ["The plasma frequency is 3.85 eV in the ab plane and 3.65 along c, with a root mean square of 3.78. On their own k-mesh, these sums have 0.45 states per eV and atom at the Fermi level.", "The resistivity times λ is 16.7 × 10⁻¹⁶ Ω m² in the ab plane and 18.3 along c, with a harmonic mean of 17.2."]}, "run_times": {"this_property": ["r²SCAN single point with band energies, 2 runs (7 atoms, 392 k-points): 11 s (bands at 58 k-points) and 25 s (bands at 168 k-points) on 4 vCPUs (AMD EPYC).", "r²SCAN single point with band energies (7 atoms, 392 k-points, bands at 320 k-points): 15 s on 16 vCPUs (AMD EPYC).", "BoltzTraP2, band interpolation and Boltzmann transport, 2 runs (7 atoms, 4 bands): 5 s (58 irreducible k-points) and 5 s (168 irreducible k-points) on 4 vCPUs (AMD EPYC).", "Together these used 7.1 vCPU-minutes."]}}